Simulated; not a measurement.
{"series": "on α-cristobalite SiO₂(101) with 4.9 single silanols per nm²: first SiMe₂(NMe₂)₂ binds at O–H and loses NMe₂ as HNMe₂; and in this step H₂O replaces the grafted group's L with OH, releasing HL", "what_changes": "which ligand L reacts", "about": "These values are gathered from the members' own records, and the series may have further members that aren't given here. A pair of members is compared in the methods that have both. The methods disagree on it if two put it in opposite orders, each by more than any stated margin, and it's otherwise too close to tell if one is within that margin. Signs are counted likewise. A percentage is null where the mean size is within the margin. Agreement between methods doesn't show that they're right.", "quantities": [{"quantity": "the barrier from the lowest earlier minimum on the surface to the saddle, in eV", "methods_and_checks": ["Plane-wave PAW DFT on slabs in the DFT code, with no zero-point terms. A learned potential proposed the structures, r²SCAN+rVV10 converged them, and any other method is a single point on those. This sort of step missed our check against measurements. Against 4 measured apparent activation energies, of silanes with silica's OH and of water with Al–CH₃, with zero-point terms added, r²SCAN+rVV10 was off by 0.27 eV on average (31% of their mean size), and too low in 2. On the same structures the error was 0.26 eV (30%) in HSE06-D3(BJ), 0.28 eV (33%) in rev-vdW-DF2, 0.48 eV (56%) in RPBE. Of 5 differences over 0.3 eV between those cases, r²SCAN+rVV10 had the right sign in 3, and was off by 0.45 eV (55%) on average. One reference was measured in supercritical CO₂, and one is our slope through two measured rates. No barrier of a metal precursor, or on a nitride, was checked. As a rough test of energies, one molecule's ligand exchanges in r²SCAN+rVV10 released this share of a whole cycle's measured heat, which includes the film's condensation: 72% for Al₂O₃. RPBE has no dispersion term, so can put a state that dispersion binds, as it does a large adsorbed molecule, far too high. The methods' agreement is therefore also counted without it. A value “on a cluster” is a hybrid's on the slab, corrected to the named method on a cluster that is cut from it, and so isn't independent of that hybrid's."], "members": [{"member": "Me", "note": "Its own record lists a doubt.", "r²SCAN+rVV10": 2.34, "CCSD(T) on a cluster": 2.57, "HSE06-D3(BJ)": 2.45, "rev-vdW-DF2": 2.28, "RPBE": 2.4, "ωB97M-V": 2.44}, {"member": "NMe₂", "note": "Its own record lists a doubt.", "r²SCAN+rVV10": 0.89, "CCSD(T) on a cluster": 1.0, "HSE06-D3(BJ)": 1.04, "rev-vdW-DF2": 0.9, "RPBE": 1.06, "ωB97M-V": 0.96}], "agreement": {"margin": 0.03, "all methods but CCSD(T) on a cluster and RPBE": {"on_each_member's_sign": {"agree": 2, "disagree": 0}, "on_each_pair's_order": {"agree": 1, "disagree": 0}}, "all methods": {"on_each_member's_sign": {"agree": 2, "disagree": 0}, "on_each_pair's_order": {"agree": 1, "disagree": 0}}, "HSE06-D3(BJ) against r²SCAN+rVV10": {"on_each_member's_sign": {"agree": 2, "disagree": 0}, "on_each_pair's_order": {"agree": 1, "disagree": 0}, "mean_difference": 0.13, "mean_absolute_difference_as_percent_of_the_mean_size": 8.0, "mean_absolute_difference_in_changes_between_members_as_percent_of_their_mean_size": 2.8}, "rev-vdW-DF2 against r²SCAN+rVV10": {"on_each_member's_sign": {"agree": 2, "disagree": 0}, "on_each_pair's_order": {"agree": 1, "disagree": 0}, "mean_difference": -0.025, "mean_absolute_difference_as_percent_of_the_mean_size": 2.2, "mean_absolute_difference_in_changes_between_members_as_percent_of_their_mean_size": 4.8}, "ωB97M-V against r²SCAN+rVV10": {"on_each_member's_sign": {"agree": 2, "disagree": 0}, "on_each_pair's_order": {"agree": 1, "disagree": 0}, "mean_difference": 0.085, "mean_absolute_difference_as_percent_of_the_mean_size": 5.3, "mean_absolute_difference_in_changes_between_members_as_percent_of_their_mean_size": 2.1}, "CCSD(T) on a cluster against r²SCAN+rVV10": {"on_each_member's_sign": {"agree": 2, "disagree": 0}, "on_each_pair's_order": {"agree": 1, "disagree": 0}, "mean_difference": 0.17, "mean_absolute_difference_as_percent_of_the_mean_size": 10.5, "mean_absolute_difference_in_changes_between_members_as_percent_of_their_mean_size": 8.3}, "RPBE against r²SCAN+rVV10": {"on_each_member's_sign": {"agree": 2, "disagree": 0}, "on_each_pair's_order": {"agree": 1, "disagree": 0}, "mean_difference": 0.115, "mean_absolute_difference_as_percent_of_the_mean_size": 7.1, "mean_absolute_difference_in_changes_between_members_as_percent_of_their_mean_size": 7.6}}}, {"quantity": "the largest rise on the whole way from the reactants to the products, any desorption included, in eV", "methods_and_checks": ["Plane-wave PAW DFT on slabs in the DFT code, with no zero-point terms. A learned potential proposed the structures, r²SCAN+rVV10 converged them, and any other method is a single point on those. This sort of step missed our check against measurements. Against 4 measured apparent activation energies, of silanes with silica's OH and of water with Al–CH₃, with zero-point terms added, r²SCAN+rVV10 was off by 0.27 eV on average (31% of their mean size), and too low in 2. On the same structures the error was 0.26 eV (30%) in HSE06-D3(BJ), 0.28 eV (33%) in rev-vdW-DF2, 0.48 eV (56%) in RPBE. Of 5 differences over 0.3 eV between those cases, r²SCAN+rVV10 had the right sign in 3, and was off by 0.45 eV (55%) on average. One reference was measured in supercritical CO₂, and one is our slope through two measured rates. No barrier of a metal precursor, or on a nitride, was checked. As a rough test of energies, one molecule's ligand exchanges in r²SCAN+rVV10 released this share of a whole cycle's measured heat, which includes the film's condensation: 72% for Al₂O₃. RPBE has no dispersion term, so can put a state that dispersion binds, as it does a large adsorbed molecule, far too high. The methods' agreement is therefore also counted without it. A value “on a cluster” is a hybrid's on the slab, corrected to the named method on a cluster that is cut from it, and so isn't independent of that hybrid's."], "members": [{"member": "Me", "note": "Its own record lists a doubt.", "r²SCAN+rVV10": 2.34, "CCSD(T) on a cluster": 2.57, "HSE06-D3(BJ)": 2.45, "rev-vdW-DF2": 2.28, "RPBE": 2.4, "ωB97M-V": 2.44}, {"member": "NMe₂", "note": "Its own record lists a doubt.", "r²SCAN+rVV10": 0.89, "CCSD(T) on a cluster": 1.0, "HSE06-D3(BJ)": 1.04, "rev-vdW-DF2": 0.9, "RPBE": 1.06, "ωB97M-V": 0.96}], "agreement": {"margin": 0.03, "all methods but CCSD(T) on a cluster and RPBE": {"on_each_member's_sign": {"agree": 2, "disagree": 0}, "on_each_pair's_order": {"agree": 1, "disagree": 0}}, "all methods": {"on_each_member's_sign": {"agree": 2, "disagree": 0}, "on_each_pair's_order": {"agree": 1, "disagree": 0}}, "HSE06-D3(BJ) against r²SCAN+rVV10": {"on_each_member's_sign": {"agree": 2, "disagree": 0}, "on_each_pair's_order": {"agree": 1, "disagree": 0}, "mean_difference": 0.13, "mean_absolute_difference_as_percent_of_the_mean_size": 8.0, "mean_absolute_difference_in_changes_between_members_as_percent_of_their_mean_size": 2.8}, "rev-vdW-DF2 against r²SCAN+rVV10": {"on_each_member's_sign": {"agree": 2, "disagree": 0}, "on_each_pair's_order": {"agree": 1, "disagree": 0}, "mean_difference": -0.025, "mean_absolute_difference_as_percent_of_the_mean_size": 2.2, "mean_absolute_difference_in_changes_between_members_as_percent_of_their_mean_size": 4.8}, "ωB97M-V against r²SCAN+rVV10": {"on_each_member's_sign": {"agree": 2, "disagree": 0}, "on_each_pair's_order": {"agree": 1, "disagree": 0}, "mean_difference": 0.085, "mean_absolute_difference_as_percent_of_the_mean_size": 5.3, "mean_absolute_difference_in_changes_between_members_as_percent_of_their_mean_size": 2.1}, "CCSD(T) on a cluster against r²SCAN+rVV10": {"on_each_member's_sign": {"agree": 2, "disagree": 0}, "on_each_pair's_order": {"agree": 1, "disagree": 0}, "mean_difference": 0.17, "mean_absolute_difference_as_percent_of_the_mean_size": 10.5, "mean_absolute_difference_in_changes_between_members_as_percent_of_their_mean_size": 8.3}, "RPBE against r²SCAN+rVV10": {"on_each_member's_sign": {"agree": 2, "disagree": 0}, "on_each_pair's_order": {"agree": 1, "disagree": 0}, "mean_difference": 0.115, "mean_absolute_difference_as_percent_of_the_mean_size": 7.1, "mean_absolute_difference_in_changes_between_members_as_percent_of_their_mean_size": 7.6}}}, {"quantity": "the saddle's energy from the gas, in eV", "methods_and_checks": ["Plane-wave PAW DFT on slabs in the DFT code, with no zero-point terms. A learned potential proposed the structures, r²SCAN+rVV10 converged them, and any other method is a single point on those. This sort of step missed our check against measurements. Against 4 measured apparent activation energies, of silanes with silica's OH and of water with Al–CH₃, with zero-point terms added, r²SCAN+rVV10 was off by 0.27 eV on average (31% of their mean size), and too low in 2. On the same structures the error was 0.26 eV (30%) in HSE06-D3(BJ), 0.28 eV (33%) in rev-vdW-DF2, 0.48 eV (56%) in RPBE. Of 5 differences over 0.3 eV between those cases, r²SCAN+rVV10 had the right sign in 3, and was off by 0.45 eV (55%) on average. One reference was measured in supercritical CO₂, and one is our slope through two measured rates. No barrier of a metal precursor, or on a nitride, was checked. As a rough test of energies, one molecule's ligand exchanges in r²SCAN+rVV10 released this share of a whole cycle's measured heat, which includes the film's condensation: 72% for Al₂O₃. RPBE has no dispersion term, so can put a state that dispersion binds, as it does a large adsorbed molecule, far too high. The methods' agreement is therefore also counted without it. A value “on a cluster” is a hybrid's on the slab, corrected to the named method on a cluster that is cut from it, and so isn't independent of that hybrid's."], "members": [{"member": "Me", "note": "Its own record lists a doubt.", "r²SCAN+rVV10": 1.59, "CCSD(T) on a cluster": 1.88, "HSE06-D3(BJ)": 1.71, "rev-vdW-DF2": 1.59, "RPBE": 2.04, "ωB97M-V": 1.75}, {"member": "NMe₂", "note": "Its own record lists a doubt.", "r²SCAN+rVV10": 0.14, "CCSD(T) on a cluster": 0.31, "HSE06-D3(BJ)": 0.29, "rev-vdW-DF2": 0.2, "RPBE": 0.71, "ωB97M-V": 0.27}], "agreement": {"margin": 0.03, "all methods but CCSD(T) on a cluster and RPBE": {"on_each_member's_sign": {"agree": 2, "disagree": 0}, "on_each_pair's_order": {"agree": 1, "disagree": 0}}, "all methods": {"on_each_member's_sign": {"agree": 2, "disagree": 0}, "on_each_pair's_order": {"agree": 1, "disagree": 0}}, "HSE06-D3(BJ) against r²SCAN+rVV10": {"on_each_member's_sign": {"agree": 2, "disagree": 0}, "on_each_pair's_order": {"agree": 1, "disagree": 0}, "mean_difference": 0.135, "mean_absolute_difference_as_percent_of_the_mean_size": 15.6, "mean_absolute_difference_in_changes_between_members_as_percent_of_their_mean_size": 2.1}, "rev-vdW-DF2 against r²SCAN+rVV10": {"on_each_member's_sign": {"agree": 2, "disagree": 0}, "on_each_pair's_order": {"agree": 1, "disagree": 0}, "mean_difference": 0.03, "mean_absolute_difference_as_percent_of_the_mean_size": 3.5, "mean_absolute_difference_in_changes_between_members_as_percent_of_their_mean_size": 4.1}, "ωB97M-V against r²SCAN+rVV10": {"on_each_member's_sign": {"agree": 2, "disagree": 0}, "on_each_pair's_order": {"agree": 1, "disagree": 0}, "mean_difference": 0.145, "mean_absolute_difference_as_percent_of_the_mean_size": 16.8, "mean_absolute_difference_in_changes_between_members_as_percent_of_their_mean_size": 2.1}, "CCSD(T) on a cluster against r²SCAN+rVV10": {"on_each_member's_sign": {"agree": 2, "disagree": 0}, "on_each_pair's_order": {"agree": 1, "disagree": 0}, "mean_difference": 0.23, "mean_absolute_difference_as_percent_of_the_mean_size": 26.6, "mean_absolute_difference_in_changes_between_members_as_percent_of_their_mean_size": 8.3}, "RPBE against r²SCAN+rVV10": {"on_each_member's_sign": {"agree": 2, "disagree": 0}, "on_each_pair's_order": {"agree": 1, "disagree": 0}, "mean_difference": 0.51, "mean_absolute_difference_as_percent_of_the_mean_size": 59.0, "mean_absolute_difference_in_changes_between_members_as_percent_of_their_mean_size": 8.3}}}, {"quantity": "the adsorption energy, in eV", "methods_and_checks": ["Plane-wave PAW DFT on slabs in the DFT code, with no zero-point terms. A learned potential proposed the structures, r²SCAN+rVV10 converged them, and any other method is a single point on those. This sort of step missed our check against measurements. Against 4 measured apparent activation energies, of silanes with silica's OH and of water with Al–CH₃, with zero-point terms added, r²SCAN+rVV10 was off by 0.27 eV on average (31% of their mean size), and too low in 2. On the same structures the error was 0.26 eV (30%) in HSE06-D3(BJ), 0.28 eV (33%) in rev-vdW-DF2, 0.48 eV (56%) in RPBE. Of 5 differences over 0.3 eV between those cases, r²SCAN+rVV10 had the right sign in 3, and was off by 0.45 eV (55%) on average. One reference was measured in supercritical CO₂, and one is our slope through two measured rates. No barrier of a metal precursor, or on a nitride, was checked. As a rough test of energies, one molecule's ligand exchanges in r²SCAN+rVV10 released this share of a whole cycle's measured heat, which includes the film's condensation: 72% for Al₂O₃. RPBE has no dispersion term, so can put a state that dispersion binds, as it does a large adsorbed molecule, far too high. The methods' agreement is therefore also counted without it. A value “on a cluster” is a hybrid's on the slab, corrected to the named method on a cluster that is cut from it, and so isn't independent of that hybrid's."], "members": [{"member": "Me", "note": "Its own record lists a doubt.", "r²SCAN+rVV10": -0.76, "CCSD(T) on a cluster": -0.69, "HSE06-D3(BJ)": -0.74, "rev-vdW-DF2": -0.69, "RPBE": -0.36, "ωB97M-V": -0.69}, {"member": "NMe₂", "note": "Its own record lists a doubt.", "r²SCAN+rVV10": -0.76, "CCSD(T) on a cluster": -0.69, "HSE06-D3(BJ)": -0.75, "rev-vdW-DF2": -0.69, "RPBE": -0.36, "ωB97M-V": -0.69}], "agreement": {"margin": 0.03, "all methods but CCSD(T) on a cluster and RPBE": {"on_each_member's_sign": {"agree": 2, "disagree": 0}, "on_each_pair's_order": {"agree": 0, "disagree": 0, "too_close_to_tell": 1}}, "all methods": {"on_each_member's_sign": {"agree": 2, "disagree": 0}, "on_each_pair's_order": {"agree": 0, "disagree": 0, "too_close_to_tell": 1}}, "HSE06-D3(BJ) against r²SCAN+rVV10": {"on_each_member's_sign": {"agree": 2, "disagree": 0}, "on_each_pair's_order": {"agree": 0, "disagree": 0, "too_close_to_tell": 1}, "mean_difference": 0.015, "mean_absolute_difference_as_percent_of_the_mean_size": 2.0, "mean_absolute_difference_in_changes_between_members_as_percent_of_their_mean_size": null}, "rev-vdW-DF2 against r²SCAN+rVV10": {"on_each_member's_sign": {"agree": 2, "disagree": 0}, "on_each_pair's_order": {"agree": 0, "disagree": 0, "too_close_to_tell": 1}, "mean_difference": 0.07, "mean_absolute_difference_as_percent_of_the_mean_size": 9.2, "mean_absolute_difference_in_changes_between_members_as_percent_of_their_mean_size": null}, "ωB97M-V against r²SCAN+rVV10": {"on_each_member's_sign": {"agree": 2, "disagree": 0}, "on_each_pair's_order": {"agree": 0, "disagree": 0, "too_close_to_tell": 1}, "mean_difference": 0.07, "mean_absolute_difference_as_percent_of_the_mean_size": 9.2, "mean_absolute_difference_in_changes_between_members_as_percent_of_their_mean_size": null}, "CCSD(T) on a cluster against r²SCAN+rVV10": {"on_each_member's_sign": {"agree": 2, "disagree": 0}, "on_each_pair's_order": {"agree": 0, "disagree": 0, "too_close_to_tell": 1}, "mean_difference": 0.07, "mean_absolute_difference_as_percent_of_the_mean_size": 9.2, "mean_absolute_difference_in_changes_between_members_as_percent_of_their_mean_size": null}, "RPBE against r²SCAN+rVV10": {"on_each_member's_sign": {"agree": 2, "disagree": 0}, "on_each_pair's_order": {"agree": 0, "disagree": 0, "too_close_to_tell": 1}, "mean_difference": 0.4, "mean_absolute_difference_as_percent_of_the_mean_size": 52.6, "mean_absolute_difference_in_changes_between_members_as_percent_of_their_mean_size": null}}}, {"quantity": "the reaction energy, in eV", "methods_and_checks": ["Plane-wave PAW DFT on slabs in the DFT code, with no zero-point terms. A learned potential proposed the structures, r²SCAN+rVV10 converged them, and any other method is a single point on those. This sort of step missed our check against measurements. Against 4 measured apparent activation energies, of silanes with silica's OH and of water with Al–CH₃, with zero-point terms added, r²SCAN+rVV10 was off by 0.27 eV on average (31% of their mean size), and too low in 2. On the same structures the error was 0.26 eV (30%) in HSE06-D3(BJ), 0.28 eV (33%) in rev-vdW-DF2, 0.48 eV (56%) in RPBE. Of 5 differences over 0.3 eV between those cases, r²SCAN+rVV10 had the right sign in 3, and was off by 0.45 eV (55%) on average. One reference was measured in supercritical CO₂, and one is our slope through two measured rates. No barrier of a metal precursor, or on a nitride, was checked. As a rough test of energies, one molecule's ligand exchanges in r²SCAN+rVV10 released this share of a whole cycle's measured heat, which includes the film's condensation: 72% for Al₂O₃. RPBE has no dispersion term, so can put a state that dispersion binds, as it does a large adsorbed molecule, far too high. The methods' agreement is therefore also counted without it. A value “on a cluster” is a hybrid's on the slab, corrected to the named method on a cluster that is cut from it, and so isn't independent of that hybrid's."], "members": [{"member": "Me", "note": "Its own record lists a doubt.", "r²SCAN+rVV10": -1.41, "HSE06-D3(BJ)": -1.29, "rev-vdW-DF2": -1.27, "RPBE": -1.19, "ωB97M-V": -1.38}, {"member": "NMe₂", "note": "Its own record lists a doubt.", "r²SCAN+rVV10": -0.47, "HSE06-D3(BJ)": -0.43, "rev-vdW-DF2": -0.39, "RPBE": -0.76, "ωB97M-V": -0.47}], "agreement": {"margin": 0.03, "all methods but RPBE": {"on_each_member's_sign": {"agree": 2, "disagree": 0}, "on_each_pair's_order": {"agree": 1, "disagree": 0}}, "all methods": {"on_each_member's_sign": {"agree": 2, "disagree": 0}, "on_each_pair's_order": {"agree": 1, "disagree": 0}}, "HSE06-D3(BJ) against r²SCAN+rVV10": {"on_each_member's_sign": {"agree": 2, "disagree": 0}, "on_each_pair's_order": {"agree": 1, "disagree": 0}, "mean_difference": 0.08, "mean_absolute_difference_as_percent_of_the_mean_size": 8.5, "mean_absolute_difference_in_changes_between_members_as_percent_of_their_mean_size": 8.5}, "rev-vdW-DF2 against r²SCAN+rVV10": {"on_each_member's_sign": {"agree": 2, "disagree": 0}, "on_each_pair's_order": {"agree": 1, "disagree": 0}, "mean_difference": 0.11, "mean_absolute_difference_as_percent_of_the_mean_size": 11.7, "mean_absolute_difference_in_changes_between_members_as_percent_of_their_mean_size": 6.4}, "ωB97M-V against r²SCAN+rVV10": {"on_each_member's_sign": {"agree": 2, "disagree": 0}, "on_each_pair's_order": {"agree": 1, "disagree": 0}, "mean_difference": 0.015, "mean_absolute_difference_as_percent_of_the_mean_size": 1.6, "mean_absolute_difference_in_changes_between_members_as_percent_of_their_mean_size": 3.2}, "RPBE against r²SCAN+rVV10": {"on_each_member's_sign": {"agree": 2, "disagree": 0}, "on_each_pair's_order": {"agree": 1, "disagree": 0}, "mean_difference": -0.035, "mean_absolute_difference_as_percent_of_the_mean_size": 27.1, "mean_absolute_difference_in_changes_between_members_as_percent_of_their_mean_size": 54.3}}}]}